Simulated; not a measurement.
{"formula": "Hf5CuPb3", "space_group": "P6_3/mcm", "property": "vacancy", "of": {"defect": "Pb vacancy", "ends_as": "Cu on Pb's site beside a vacancy of Cu", "charge": 0}, "method": {"name": "r²SCAN supercell, relaxed in a fixed cell", "program": "dft", "known_error": "In 25 pure metals the vacancy's energy was 0.3 eV from the measured one on average and up to 1.1 eV off; no alloy or metallic compound was checked, and of magnetic compounds only two oxides, whose O vacancies were 0.3 and 0.9 eV too high."}, "notes": ["It is in a supercell of 54 atoms that repeats every 10.5 Å.", "In the compound the chemical potential of Pb is at most its element's, and wherever it is lower, the vacancy costs less by as much.", "The values leave out spin–orbit coupling."], "structure": {"cell": {"a": 8.662, "c": 5.854}, "sites": [["Hf", "4d", "1/3", "2/3", 0], ["Hf", "6g", 0.2554, 0, 0.25], ["Cu", "2b", 0, 0, 0], ["Pb", "6g", 0.6114, 0, 0.25]], "relaxed_in": "r²SCAN", "starting_structure": "a calculated one from the Materials Project"}, "values": {"formation_energy_with_its_atom_put_in_its_element_eV": 1.15, "the_same_with_no_atom_moved_eV": 3.4, "element_as": "fcc Pb (space group Fm-3m)", "change_of_net_moment_muB": 0.0}, "ground_state": {"method": "r²SCAN", "program": "dft", "energy_above_hull_meV_per_atom": 0, "magnetic_order": "none"}, "notes_on_the_results": {"notes": ["Relaxing moves the nearest atoms: 9 Hf by 0.07 to 0.46 Å inwards; 2 Pb by 0.08 Å outwards on average. One Cu atom moves into the empty site and leaves its own, so the defect is an antisite beside a vacancy of Cu. The distances that shorten by 0.4 Å or more, to under 3.6 Å, are 1 Cu–Hf from 6.61 to 2.78 Å, 1 Hf–Hf from 3.83 to 3.23 Å, 3 Cu–Hf from 4.97 to 2.85 Å, 1 Hf–Hf from 3.83 to 3.40 Å, 2 Cu–Hf from 5.79 to 3.00 Å and 1 Cu–Pb from 5.50 to 3.42 Å.", "A learned potential (PET-OMat) gave DFT its first guess, and found no other low minimum by pushing the atoms around this vacancy. The potential also relaxed nearby atoms of other elements into the empty site. Only its lowest result was a further starting structure for DFT, with one Cu moved in from 3.7 Å away. That led to the lowest form. A form with the site still empty could persist behind a barrier, which wasn't calculated. Such a search can miss a still lower form. Also relaxed: the same site from its first guess, 1.75 eV higher (its largest move is Hf's 0.50 Å and its shortest new contact is Hf–Hf at 3.31 Å)."]}, "run_times": {"this_property": ["The learned potential PET-OMat, relaxations of a supercell with a vacancy (53 atoms, 1 defect position): 35 s on 16 vCPUs (AMD EPYC).", "r²SCAN relaxation in a fixed cell, 2 runs (53 atoms, 3×3×3 k-mesh, 9 steps): 3.9 to 6.7 min each on 16 vCPUs (Intel Xeon).", "r²SCAN single point, 7 runs: from 23 s (18 atoms, 384 k-points) to 12 min (53 atoms, 3×3×3 k-mesh, spin-polarised) on 16 vCPUs, summing to 30 min.", "r²SCAN single point (18 atoms, 81 k-points): 43 s on 4 vCPUs (Intel Xeon).", "r²SCAN relaxation in a fixed cell, 2 runs (3×3×3 k-mesh, 6 steps): 2.9 min (53 atoms) and 7.2 min (54 atoms) on 16 vCPUs (Intel Xeon).", "r²SCAN single point, 3 runs (53 atoms): from 4.8 min to 6.0 min (both of those: 3×3×3 k-mesh, spin-polarised) on 16 vCPUs (Intel Xeon), summing to 17 min.", "Together these used 18 vCPU-hours.", "Its runs, timed or not, include those on the perfect crystal, but not any shared ones behind its element's energy.", "Besides those, the learned potential PET-OMat, relaxations with an atom of another element moved into the empty site: 8 min on 16 vCPUs (AMD EPYC), for 64 vacancies at once."]}}